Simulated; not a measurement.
{"formula": "Cu2HgSnTe2S2", "space_group": "Fmm2", "property": "electronic permittivity and Born charges", "method": {"name": "HSE06 perturbation theory, with the ions held, on the structure from r²SCAN+rVV10", "program": "dft", "known_error": "In our tests of HSE06 on 19 crystals without moments, the electronic permittivity was typically 2% from the measured one, and at worst 35% too low."}, "notes": ["HSE06, or a U, can also open a gap in a crystal that is really a metal, and an insulator's response then doesn't apply to it.", "The structure's stability wasn't tested in HSE06.", "The remaining notes are on the crystal's structure and ground state.", "The ground state's two gaps alone don't show whether spin–orbit coupling has inverted the bands.", "r²SCAN+rVV10 puts Cu's and Ag's filled d levels too high, so such a compound's gap is typically 0.6 to 1.1 eV too narrow, and can close."], "caution": "Some of these results are doubtful; see the notes after them.", "values": {"electronic_permittivity": null, "refractive_index": null, "principal_refractive_indices": null, "birefringence": null, "reflectance_below_the_gap": null, "electronic_polarisability_Å3_per_formula_unit": null, "electronic_permittivity_tensor": null, "born_charges_e": null}, "structure": {"cell": {"a": 8.352, "b": 8.325, "c": 11.6}, "sites": [["Cu", "8b", 0.25, 0.25, 0], ["Hg", "4a", 0, 0, 0.2145], ["Sn", "4a", 0, 0, 0.7156], ["Te", "8d", 0.2477, 0, 0.8709], ["S", "8c", 0, 0.2385, 0.5868]], "relaxed_in": "r²SCAN+rVV10", "starting_structure": "a calculated one from the Open Quantum Materials Database"}, "ground_state": {"method": "r²SCAN+rVV10", "program": "dft", "energy_above_hull_meV_per_atom": 78, "magnetic_order": "none"}, "notes_on_the_results": {"notes": ["The numbers that follow are only as calculated, and are too unsure to count as results. The response to a field didn't converge with the k-points of our usual mesh, and no finer one was run. In HSE06 the least direct gap is under our limit of 0.3 eV, below which the response to a field may not be converged.", "Electronic permittivity ε∞, with the ions held: 10.34 along a, 8.92 along b and 9.50 along c, with a mean of 9.59. Well below the gap and above the vibrations, the mean gives a refractive index of 3.096, and the birefringence is 0.230.", "Born charges in e, as means over directions: Cu +1.05, Hg +2.87 (principal values +2.41, +3.01 and +3.21), Sn +2.98, Te −1.46 (principal values −2.21, −1.51 and −0.67), S −2.51 (principal values −3.58, −2.02 and −1.94).", "The crystal has no gap in r²SCAN+rVV10, and a separate run found one of 0.29 eV in HSE06. Band gap in HSE06, with spin–orbit coupling: 0.21 eV, against 0.29 eV without it. With it the least direct gap is 0.23 eV.", "Where the gap without exact exchange is narrow or closed, as it is here, HSE06's electronic permittivity can be far off."]}, "run_times": {"this_property": ["HSE06 single point (8 atoms, 45 k-points): 26 s on 16 vCPUs (Intel Xeon).", "HSE06 DFPT permittivity and Born charges with their ground state (8 atoms, 45 k-points): 26 min on 16 vCPUs (Intel Xeon).", "Together these used 7.1 vCPU-hours."]}}